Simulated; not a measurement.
{"material": "amorphous SiO₂/largely crystalline HfO₂ with an oxide layer of 75% P and 25% Al", "family": "dipole layers between amorphous silica and largely crystalline hafnia", "design": {"dopant": "P", "codopant": "Al", "share": 25}, "added_cations_1e14_per_cm2": {"Al": 1.81, "P": 5.44}, "method": "Learned potentials made this structure. NEP89 quenched the two films, and PET-MAD relaxed them, and then, with every mass set to 25 u, melted the middle of the stack at 5000 K, held it at 3200 K for 4.5 ps, cooled it to 1400 K in 9 ps and then to 100 K, and relaxed it. r²SCAN at 500 eV (PAW, Γ point, dipole correction) then relaxed it for up to 12 steps, towards 0.12 eV/Å. Atoms tagged 0 stayed where the potentials put them, and those tagged 2 moved as one body. The undoped stacks' and crystalline oxides' values were calculated beforehand in the DFT code, with the same PAW files. A threshold shift is the vacuum step of a blank, which is the same stack with a layer of HfO₂, less this stack's. In trials with P alone, no chain of bonds joined the silica to the hafnia in 3 of 16 cells. The shift of such a cell is that of two separate faces with the oxide between them, and not of a bonded gate stack.", "check_against_measurements": "This method missed its check: for six elements, differences between mean shifts were 0.32 V off, where 0.25 was allowed and predicting no change gives 0.44. That supports a large change's direction, and not its size. The other quantities are unchecked. Measured with Al alone, in other stacks: +40 mV for each 10¹⁴/cm² (Suarez-Segovia et al., IEEE Electron Device Letters), and +0.12 V for 0.56 nm of its oxide (Zheng et al., IEEE Transactions on Electron Devices, 2022). No measured shift was compared for P.", "limits": "There is no silicon channel, gate metal or fixed charge, and the layer was put at the interface by hand. The potentials have no explicit long-range electrostatics. PET-MAD's energies favour large dipoles more than r²SCAN's do, so it probably exaggerates differences between layers. The slab's free faces can set its gap. The melt's height is fixed by an assumed volume for each oxide, which the added thickness mostly repeats.", "note": "This is one small glass. Its step scatters from glass to glass by 0.6 to 1.2 V, depending on the layer, so only the mean of many is a prediction. A state's shares are as the DFT code divides it among the atoms, and another division would give other shares.", "zero_of_the_shifts": "The blank only adds HfO₂ to HfO₂, which should shift nothing, yet its vacuum step lies 0.26 ± 0.05 V from that of the stack with no layer, for an unknown cause. So the zero of these shifts is unsure by about that much, and those from the blank were mostly more negative than the measured ones.", "threshold_shift_of_all_cells_V": {"mean": -0.291, "standard_error": 0.093, "cells": 126, "mean_from_the_stack_with_no_layer": -0.027}, "r2SCAN": {"vacuum_step_hafnia_less_silica_eV": 0.457, "slab_gap_eV": 3.83, "highest_filled_state_shares": {"O": 0.94, "Si": 0.0, "Hf": 0.06, "P": 0.0, "Al": 0.0}, "lowest_empty_state_shares": {"O": 0.62, "Si": 0.36, "Hf": 0.01, "P": 0.01, "Al": 0.0}, "threshold_shift_V": -0.911, "largest_force_left_eV_per_angstrom": 0.087, "dopants": {"Al": {"effective_coordination_number": 4.66, "oxygen_bond_angstrom": 1.819, "share_of_its_oxygens_on_Si": 0.22, "share_of_its_oxygens_on_Hf": 0.22}, "P": {"effective_coordination_number": 3.9, "oxygen_bond_angstrom": 1.54, "share_of_its_oxygens_on_Si": 0.17, "share_of_its_oxygens_on_Hf": 0.58}}, "Si_O_Si_bridges": 45, "oxygens_on_one_Si": 6, "O_O_bonds": 0}, "structure_from_the_learned_potentials": {"cell_angstrom": [10.5, 10.5, 30.0], "elements": "O O Si Si Si O O O Si O O Si O O Si O Si O Si Si O O O O O Si O Si O O O O Si O Si Si O O Si O O O O Si O O O O O O Si O O Si O O O O O O Si O Si O Si Si O O O Si Si O O O O O O O Hf O O Hf O Hf O Hf Hf O Hf O Hf Hf O O Hf O O O Hf O O O O O O Hf O O Hf O O Hf O O Hf O Hf O Hf O Hf Hf Hf O Hf O Hf O O O Hf O O O O O O O O O Hf O O Hf P O O O O O O O P O O Al O P O P P O O O O O O Al O P", "tags": "11100011100110011011101000011110000000100010011110101111001111101011100022111121112122111221121122212221122111211111211112212211121212112211111211111111111111111111111111", "positions_angstrom": [[6.33, 0.768, 10.701], [10.342, 1.159, 8.417], [0.672, 5.888, 11.113], [5.177, 0.056, 6.838], [10.236, 8.836, 7.223], [8.065, 0.122, 8.537], [3.297, 2.923, 12.297], [1.955, 1.076, 10.479], [7.087, 1.573, 11.864], [1.141, 4.42, 7.617], [4.697, 5.555, 5.657], [1.757, 3.341, 12.574], [8.376, 2.534, 11.471], [2.021, 5.082, 5.252], [1.091, 3.98, 6.051], [0.701, 7.081, 12.24], [2.542, 10.368, 11.361], [6.965, 6.523, 6.8], [9.497, 0.073, 9.244], [4.751, 4.862, 9.433], [1.267, 6.248, 9.624], [5.476, 10.496, 8.4], [8.091, 6.892, 9.143], [4.266, 1.364, 6.438], [8.49, 2.088, 6.808], [3.159, 6.142, 5.783], [2.283, 10.496, 5.467], [5.437, 10.118, 9.966], [1.492, 4.683, 11.744], [0.47, 2.316, 12.427], [4.931, 6.418, 9.824], [9.384, 10.019, 6.427], [2.674, 8.983, 5.981], [4.204, 9.258, 6.558], [2.622, 1.268, 6.451], [8.585, 3.684, 6.464], [8.774, 4.814, 7.644], [2.877, 6.382, 7.37], [1.19, 1.642, 9.16], [6.706, 0.15, 6.231], [2.934, 7.616, 5.099], [1.292, 8.655, 6.812], [1.257, 9.383, 11.528], [8.154, 0.487, 6.958], [1.854, 2.555, 5.872], [9.219, 8.208, 11.075], [3.183, 4.527, 9.171], [4.05, 0.839, 15.048], [5.185, 3.972, 10.727], [9.471, 7.399, 7.031], [4.838, 3.571, 12.295], [7.084, 4.106, 5.873], [7.122, 6.544, 11.432], [9.944, 2.143, 11.174], [9.664, 0.535, 10.789], [6.125, 8.691, 10.264], [10.009, 3.853, 5.618], [5.543, 4.683, 8.02], [3.926, 9.973, 10.626], [9.579, 5.588, 10.928], [8.512, 6.784, 10.672], [4.864, 7.42, 12.259], [10.488, 8.525, 12.034], [2.164, 1.002, 8.01], [5.723, 7.262, 10.941], [2.068, 5.464, 8.433], [1.552, 3.66, 14.159], [0.34, 2.862, 9.976], [4.962, 4.709, 13.39], [8.352, 6.4, 7.663], [6.032, 5.204, 6.547], [10.206, 9.215, 8.804], [9.354, 3.325, 23.257], [1.848, 10.185, 22.638], [1.921, 1.378, 16.694], [1.363, 2.274, 19.051], [9.987, 0.777, 17.074], [0.276, 7.996, 17.082], [3.29, 8.586, 23.086], [7.767, 0.417, 12.86], [7.476, 4.552, 21.095], [8.437, 8.729, 19.467], [9.932, 8.669, 24.901], [5.833, 3.698, 21.842], [1.879, 1.59, 24.563], [3.06, 1.549, 22.9], [3.825, 8.998, 19.204], [4.94, 5.742, 22.025], [1.095, 9.935, 16.89], [4.108, 3.367, 23.052], [8.665, 1.406, 23.052], [7.99, 0.742, 16.788], [9.903, 1.702, 21.342], [6.789, 4.741, 23.797], [5.895, 10.454, 21.978], [4.394, 8.304, 17.202], [9.745, 7.019, 23.016], [7.191, 7.732, 24.828], [5.916, 6.605, 23.876], [1.73, 6.346, 18.369], [9.859, 10.16, 22.761], [1.483, 3.541, 22.763], [1.96, 8.637, 24.716], [6.909, 1.927, 22.163], [6.775, 7.429, 17.158], [0.605, 6.912, 24.476], [1.702, 6.801, 22.778], [2.042, 1.63, 21.158], [5.942, 7.311, 20.912], [4.615, 1.463, 21.262], [1.871, 5.016, 24.786], [3.875, 1.804, 16.836], [7.214, 4.254, 18.152], [7.651, 10.081, 18.231], [0.277, 2.7, 17.496], [5.567, 9.315, 20.198], [8.698, 5.229, 23.018], [4.694, 5.784, 17.137], [0.558, 3.388, 20.741], [3.611, 3.408, 18.011], [3.486, 5.282, 18.911], [3.002, 5.162, 23.077], [0.49, 3.374, 24.457], [4.401, 6.945, 19.572], [8.361, 8.528, 23.423], [9.874, 1.408, 24.745], [0.568, 0.115, 21.064], [9.911, 4.99, 21.151], [4.832, 3.888, 20.107], [7.358, 10.322, 23.421], [3.484, 2.332, 19.802], [9.895, 5.199, 24.798], [10.125, 9.747, 19.649], [5.375, 8.377, 22.639], [7.375, 6.856, 22.422], [2.075, 9.619, 18.459], [3.92, 6.752, 24.138], [4.286, 0.009, 23.324], [2.352, 4.347, 20.348], [7.774, 9.105, 21.278], [8.639, 5.192, 19.505], [4.086, 0.793, 18.567], [3.075, 8.789, 21.037], [0.666, 10.258, 24.351], [8.176, 9.678, 13.682], [2.103, 9.686, 15.087], [5.352, 6.861, 15.164], [7.442, 6.9, 19.663], [3.698, 3.485, 15.478], [1.402, 4.095, 16.502], [6.29, 2.081, 16.982], [9.648, 9.244, 13.318], [0.265, 6.754, 18.024], [4.368, 9.145, 14.147], [2.877, 0.244, 12.929], [5.497, 7.916, 13.756], [2.902, 5.658, 15.071], [5.37, 7.182, 16.8], [9.911, 5.578, 17.557], [7.084, 3.487, 16.861], [3.334, 10.211, 14.334], [9.732, 3.46, 19.066], [8.502, 2.833, 16.533], [6.42, 4.232, 15.723], [5.961, 2.408, 12.64], [7.17, 8.56, 13.527], [8.206, 10.14, 15.134], [4.83, 5.033, 15.137], [9.934, 7.14, 19.31], [2.351, 4.288, 15.33]]}, "structure_after_r2SCAN": {"cell_angstrom": [10.5, 10.5, 30.0], "elements": "O O Si Si Si O O O Si O O Si O O Si O Si O Si Si O O O O O Si O Si O O O O Si O Si Si O O Si O O O O Si O O O O O O Si O O Si O O O O O O Si O Si O Si Si O O O Si Si O O O O O O O Hf O O Hf O Hf O Hf Hf O Hf O Hf Hf O O Hf O O O Hf O O O O O O Hf O O Hf O O Hf O O Hf O Hf O Hf O Hf Hf Hf O Hf O Hf O O O Hf O O O O O O O O O Hf O O Hf P O O O O O O O P O O Al O P O P P O O O O O O Al O P", "tags": "11100011100110011011101000011110000000100010011110101111001111101011100022111121112122111221121122212221122111211111211112212211121212112211111211111111111111111111111111", "positions_angstrom": [[6.421, 0.813, 10.681], [10.358, 1.167, 8.409], [0.71, 5.947, 11.11], [5.177, 0.056, 6.838], [10.236, 8.836, 7.223], [8.065, 0.122, 8.537], [3.381, 3.029, 12.297], [2.013, 1.136, 10.477], [7.162, 1.646, 11.842], [1.141, 4.42, 7.617], [4.697, 5.555, 5.657], [1.838, 3.435, 12.586], [8.44, 2.608, 11.422], [2.021, 5.082, 5.252], [1.091, 3.98, 6.051], [0.762, 7.147, 12.22], [2.605, 10.452, 11.396], [6.965, 6.523, 6.8], [9.509, 0.089, 9.244], [4.771, 4.898, 9.441], [1.272, 6.282, 9.597], [5.476, 10.496, 8.4], [8.126, 6.894, 9.147], [4.266, 1.364, 6.438], [8.49, 2.088, 6.808], [3.159, 6.142, 5.783], [2.283, 10.496, 5.467], [5.493, 10.169, 9.981], [1.546, 4.745, 11.714], [0.538, 2.415, 12.42], [4.968, 6.452, 9.838], [9.384, 10.019, 6.427], [2.674, 8.983, 5.981], [4.204, 9.258, 6.558], [2.622, 1.268, 6.451], [8.585, 3.684, 6.464], [8.774, 4.814, 7.644], [2.877, 6.382, 7.37], [1.206, 1.65, 9.167], [6.706, 0.15, 6.231], [2.934, 7.616, 5.099], [1.292, 8.655, 6.812], [1.33, 9.444, 11.509], [8.154, 0.487, 6.958], [1.854, 2.555, 5.872], [9.273, 8.258, 11.072], [3.2, 4.562, 9.181], [4.201, 1.059, 14.991], [5.249, 3.998, 10.699], [9.471, 7.399, 7.031], [4.93, 3.649, 12.288], [7.084, 4.106, 5.873], [7.163, 6.612, 11.44], [10.008, 2.203, 11.17], [9.731, 0.585, 10.778], [6.172, 8.732, 10.234], [10.009, 3.853, 5.618], [5.543, 4.683, 8.02], [4.003, 10.066, 10.678], [9.617, 5.639, 10.953], [8.555, 6.834, 10.683], [4.92, 7.543, 12.256], [10.556, 8.594, 12.02], [2.164, 1.002, 8.01], [5.765, 7.32, 10.943], [2.068, 5.464, 8.433], [1.687, 3.791, 14.164], [0.379, 2.893, 9.943], [5.128, 4.816, 13.335], [8.352, 6.4, 7.663], [6.032, 5.204, 6.547], [10.206, 9.215, 8.804], [9.652, 3.538, 23.23], [2.146, 10.399, 22.611], [2.153, 1.618, 16.717], [1.639, 2.594, 19.031], [10.201, 1.055, 17.077], [0.551, 8.248, 17.131], [3.589, 8.799, 23.06], [7.889, 0.54, 12.846], [7.74, 4.779, 21.05], [8.72, 8.976, 19.449], [10.231, 8.882, 24.875], [6.119, 3.901, 21.816], [2.177, 1.804, 24.536], [3.358, 1.762, 22.873], [4.118, 9.209, 19.192], [5.235, 5.96, 21.999], [1.308, 10.199, 17.016], [4.406, 3.581, 23.026], [8.964, 1.619, 23.026], [8.22, 0.984, 16.758], [10.217, 1.916, 21.323], [7.088, 4.955, 23.771], [6.195, 10.674, 21.962], [4.59, 8.511, 17.146], [10.043, 7.232, 22.989], [7.49, 7.945, 24.801], [6.214, 6.819, 23.85], [2.014, 6.592, 18.39], [10.157, 10.374, 22.735], [1.782, 3.754, 22.737], [2.258, 8.85, 24.69], [7.209, 2.145, 22.137], [6.954, 7.594, 17.08], [0.904, 7.125, 24.45], [2.001, 7.014, 22.751], [2.333, 1.832, 21.116], [6.228, 7.52, 20.889], [4.913, 1.695, 21.241], [2.17, 5.229, 24.759], [4.106, 2.034, 16.811], [7.458, 4.512, 18.087], [7.921, 10.296, 18.17], [0.508, 2.963, 17.497], [5.853, 9.542, 20.169], [8.997, 5.442, 22.991], [4.852, 5.978, 17.066], [0.841, 3.618, 20.736], [3.871, 3.628, 17.986], [3.763, 5.496, 18.915], [3.301, 5.375, 23.051], [0.789, 3.587, 24.431], [4.714, 7.16, 19.516], [8.66, 8.742, 23.396], [10.173, 1.622, 24.718], [0.865, 0.326, 21.038], [10.184, 5.218, 21.127], [5.115, 4.114, 20.075], [7.657, 10.535, 23.394], [3.778, 2.554, 19.778], [10.193, 5.413, 24.771], [10.394, 10.037, 19.572], [5.674, 8.59, 22.613], [7.673, 7.081, 22.388], [2.345, 9.92, 18.554], [4.219, 6.965, 24.111], [4.585, 0.223, 23.298], [2.652, 4.579, 20.368], [8.067, 9.359, 21.244], [8.902, 5.419, 19.493], [4.371, 1.026, 18.523], [3.397, 8.964, 21.021], [0.965, 10.472, 24.324], [8.292, 9.815, 13.691], [2.275, 9.892, 15.181], [5.503, 7.042, 15.106], [7.727, 7.152, 19.612], [3.882, 3.698, 15.438], [1.626, 4.354, 16.483], [6.533, 2.32, 16.95], [9.743, 9.346, 13.291], [0.551, 7.004, 18.071], [4.486, 9.352, 14.093], [2.89, 0.379, 12.954], [5.584, 8.102, 13.72], [3.07, 5.841, 14.925], [5.542, 7.368, 16.742], [10.196, 5.836, 17.585], [7.319, 3.732, 16.806], [3.452, 10.407, 14.354], [9.958, 3.671, 19.065], [8.731, 3.097, 16.455], [6.624, 4.456, 15.668], [6.027, 2.461, 12.618], [7.269, 8.718, 13.532], [8.377, 10.316, 15.122], [5.012, 5.216, 15.085], [10.243, 7.396, 19.36], [2.531, 4.49, 15.277]]}, "run_times": ["melt and quench of 2 cells with the learned potential PET-MAD, 64 runs (170 atoms): 2,314 to 6,516 s each on 4 vCPUs (AMD EPYC, Intel Xeon).", "r²SCAN relaxation, 128 runs (170 atoms): 113 to 1,440 s each on 16 vCPUs (AMD EPYC, Intel Xeon).", "HSE06 single point, 3 runs (170 atoms): 576 to 967 s each on 16 vCPUs (AMD EPYC, Intel Xeon)."]}